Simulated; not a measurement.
{"formula": "COS", "space_group": "R3m", "property": "large polarons", "method": {"name": "r²SCAN+rVV10, by Fröhlich's model and Feynman's solution of it, from the band masses, the Born charges and the vibrations at Γ, with the response to a field in r²SCAN", "program": "dft", "known_error": "In our tests on six simple semiconductors and halides, the electrons' coupling lay within 20% of the value that follows from measurements in five (listed by Devreese, arXiv:cond-mat/0004497) and was half of it in CuCl (whose measured phonon we took from memory), and holes, edges of d or f bands and compounds of Pb, Bi or Po weren't tested."}, "notes": ["Masses are in electron masses, at the polar phonons' energy from each band edge, and α is the Fröhlich coupling. The model leaves out short-range forces, which can trap a carrier whatever its α.", "Here k is in the reciprocal vectors of the cell that is given.", "The remaining notes are on the crystal's structure and ground state.", "In a crystal of molecules, the gap in r²SCAN+rVV10 was typically 35 to 45% narrower than by G₀W₀ in our tests."], "caution": "Some of these results are doubtful; see the notes after them.", "structure": {"cell": {"a": 6.016, "c": 5.821}, "sites": [["C", "3a", 0, 0, 0], ["O", "3a", 0, 0, 0.1992], ["S", "3a", 0, 0, 0.7324]], "relaxed_in": "r²SCAN+rVV10", "starting_structure": "a calculated one from the Materials Project"}, "values": {"electron_frohlich_coupling": 0.909, "electron_polaron_binding_meV": 48, "electron_polaron_mass_m_e": 3.2, "hole_frohlich_coupling": 1.01, "hole_polaron_binding_meV": 60, "hole_polaron_mass_m_e": 4.5, "mean_longitudinal_polar_phonon_meV": 56}, "ground_state": {"method": "r²SCAN+rVV10", "program": "dft", "energy_above_hull_meV_per_atom": 162, "magnetic_order": "none"}, "notes_on_the_results": {"notes": ["ε∞ is 2.53 and ε₀ is 2.72, and 1/ε∞ − 1/ε₀, as a mean over directions, is 0.0277. The longitudinal polar modes that screen most lie between 14 and 263 meV. One mean stands for them only roughly.", "Electrons, at a point near k = (0.03, 0.17, 0.07): the conductivity mass is 2.6, and α uses ⟨√m⟩² = 2.6. Summed over the polar modes, α is 0.91, and with a mean phonon of 52 meV the length √(ħ/2mω) is 5.3 Å. The polaron is bound by 47.9 meV, and its mass is 3.2. With the band's anisotropy, the coupling adds to the polaron's mass, to first order, as α = 1.09 would in a round band. By direction and band, the masses run from about 0.94 to 8.5 or more, so one mass stands for them only roughly. So heavy a carrier, with so short a length, may really be a small polaron, which this model doesn't describe. Another valley at the zone-boundary point k = (0.5, 0.5, 0), 0.08 eV further from the gap, is left out.", "Holes, at the zone-boundary point k = (0.5, 0, 0.5): the conductivity mass is 3.7, and α uses ⟨√m⟩² = 3.6. Summed over the polar modes, α is 1.01, and with a mean phonon of 58 meV the length √(ħ/2mω) is 4.3 Å. The polaron is bound by 59.6 meV, and its mass is 4.5. So heavy a carrier, with so short a length, may really be a small polaron, which this model doesn't describe.", "Each band within 0.12 eV of an edge is calculated out to 0.4 Å⁻¹ from it, and interpolated smoothly between the calculated directions. The conductivity mass is from the carriers' mean squared speed in those bands, by Boltzmann's weights. Their kT is set to two fifths of the phonons' energy, so that a parabolic band's current would be carried at that energy.", "For the coupling and the range of masses, a band is taken as a parabola in each direction, which understates α and the polaron's mass where it flattens further out. Where it doesn't reach the phonons' energy, the parabola is fitted where it comes nearest to that, and is rough. In the coupling, a split-off band counts by its Boltzmann factor at 300 K, or is left out if it's over 0.04 eV away and flat in some direction. A polaron's mass is the conductivity mass times the factor that Feynman's whole solution gives for the ellipsoid that best fits its band."]}, "run_times": {"this_property": ["r²SCAN+rVV10 finite-difference Γ-point phonons with their ground state (3 atoms, 160 k-points): 89 s on 4 vCPUs (AMD EPYC).", "r²SCAN DFPT permittivity and Born charges with their ground state (3 atoms, 160 k-points, 160-point k-mesh for the field's response in a reduced basis): 39 s on 4 vCPUs (AMD EPYC).", "r²SCAN+rVV10 single point with band energies, 6 runs (3 atoms, 160 k-points): from 4 s (bands at 1 k-point) to 14 s (bands at 393 k-points) on 4 vCPUs, summing to 43 s.", "Together these used 11 vCPU-minutes."]}}